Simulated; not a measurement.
{"formula": "Ca3Mg4Sn4", "space_group": "Immm", "property": "plasma frequency and Fermi velocity", "method": {"name": "r²SCAN", "program": "The DFT code and BoltzTraP2 26.3.1", "known_error": "In our tests on 28 metals, its plasma frequencies missed the measured ones by 13% in the median and were mostly too high, most of all in the magnets Fe and FeSn, at 1.7 and 2.6 times the measured."}, "notes": ["BoltzTraP2 interpolated the bands from 2189 irreducible k-points. The sums over the Fermi surface are at 300 K, without spin–orbit coupling. The plasma frequency is Drude's, unscreened. All electrons are taken to have one mean free path λ, which isn't calculated. Correlations that make electrons heavier are left out."], "values": {"plasma_frequency_eV": 1.56, "rms_fermi_velocity_1e5_m_per_s": 4.3, "resistivity_times_mean_free_path_1e-16_ohm_m2": 92.3, "lowest_plasma_frequency_eV": 0.87, "highest_plasma_frequency_eV": 1.83, "resistivity_times_mean_free_path_along_best_axis_1e-16_ohm_m2": 69.1, "resistivity_times_mean_free_path_along_worst_axis_1e-16_ohm_m2": 240}, "structure": {"cell": {"a": 4.723, "b": 7.796, "c": 15.806}, "sites": [["Ca", "2a", 0, 0, 0], ["Ca", "4j", 0.5, 0, 0.3842], ["Mg", "8l", 0, 0.3016, 0.3277], ["Sn", "4h", 0, 0.1901, 0.5], ["Sn", "4i", 0, 0, 0.219]], "relaxed_in": "r²SCAN", "starting_structure": "a calculated one from the Alexandria database"}, "ground_state": {"method": "r²SCAN", "program": "dft", "energy_above_hull_meV_per_atom": 14, "magnetic_order": "none"}, "notes_on_the_results": {"notes": ["The plasma frequency is 1.83 eV along b, 1.78 along a and 0.87 along c, with a root mean square of 1.56. On their own k-mesh, these sums have 0.13 states per eV and atom at the Fermi level.", "The resistivity times λ is 69.1 × 10⁻¹⁶ Ω m² along b, 72.1 along a and 240 along c, with a harmonic mean of 92.3."]}, "run_times": {"this_property": ["r²SCAN single point with band energies, 9 runs (11 atoms, 160 k-points): from 9 s (bands at 51 k-points) to 85 s (bands at 2,189 k-points) on 16 vCPUs (AMD EPYC), summing to 4.7 min.", "BoltzTraP2, band interpolation and Boltzmann transport, 5 runs (11 atoms, 5 bands): from 3 s (51 irreducible k-points) to 24 s (2,189 irreducible k-points) on 4 vCPUs (Intel Xeon), summing to 43 s.", "Together these used 79 vCPU-minutes."]}}